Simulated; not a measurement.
{"material": "amorphous SiO₂/largely crystalline HfO₂ with an oxide layer of 75% Al and 25% B", "family": "dipole layers between amorphous silica and largely crystalline hafnia", "design": {"dopant": "Al", "codopant": "B", "share": 25}, "added_cations_1e14_per_cm2": {"Al": 5.44, "B": 1.81}, "method": "Learned potentials made this structure. NEP89 quenched the two films, and PET-MAD relaxed them, and then, with every mass set to 25 u, melted the middle of the stack at 5000 K, held it at 3200 K for 4.5 ps, cooled it to 1400 K in 9 ps and then to 100 K, and relaxed it. r²SCAN at 500 eV (PAW, Γ point, dipole correction) then relaxed it for up to 12 steps, towards 0.12 eV/Å. Atoms tagged 0 stayed where the potentials put them, and those tagged 2 moved as one body. The undoped stacks' and crystalline oxides' values were calculated beforehand in the DFT code, with the same PAW files. A threshold shift is the vacuum step of a blank, which is the same stack with a layer of HfO₂, less this stack's.", "check_against_measurements": "This method missed its check: for six elements, differences between mean shifts were 0.32 V off, where 0.25 was allowed and predicting no change gives 0.44. That supports a large change's direction, and not its size. The other quantities are unchecked. Measured with Al alone, in other stacks: +40 mV for each 10¹⁴/cm² (Suarez-Segovia et al., IEEE Electron Device Letters), and +0.12 V for 0.56 nm of its oxide (Zheng et al., IEEE Transactions on Electron Devices, 2022). No measured shift was compared for B.", "limits": "There is no silicon channel, gate metal or fixed charge, and the layer was put at the interface by hand. The potentials have no explicit long-range electrostatics. PET-MAD's energies favour large dipoles more than r²SCAN's do, so it probably exaggerates differences between layers. The slab's free faces can set its gap. The melt's height is fixed by an assumed volume for each oxide, which the added thickness mostly repeats.", "note": "This is one small glass. Its step scatters from glass to glass by 0.6 to 1.2 V, depending on the layer, so only the mean of many is a prediction. A state's shares are as the DFT code divides it among the atoms, and another division would give other shares.", "zero_of_the_shifts": "The blank only adds HfO₂ to HfO₂, which should shift nothing, yet its vacuum step lies 0.26 ± 0.05 V from that of the stack with no layer, for an unknown cause. So the zero of these shifts is unsure by about that much, and those from the blank were mostly more negative than the measured ones.", "threshold_shift_of_all_cells_V": {"mean": 0.13, "standard_error": 0.077, "cells": 128, "mean_from_the_stack_with_no_layer": 0.394}, "r2SCAN": {"vacuum_step_hafnia_less_silica_eV": -1.979, "slab_gap_eV": 4.278, "highest_filled_state_shares": {"O": 0.94, "Si": 0.0, "Hf": 0.06, "Al": 0.0, "B": 0.0}, "lowest_empty_state_shares": {"O": 0.4, "Si": 0.0, "Hf": 0.6, "Al": 0.0, "B": 0.0}, "threshold_shift_V": 0.335, "largest_force_left_eV_per_angstrom": 0.088, "dopants": {"Al": {"effective_coordination_number": 4.34, "oxygen_bond_angstrom": 1.807, "share_of_its_oxygens_on_Si": 0.24, "share_of_its_oxygens_on_Hf": 0.57}, "B": {"effective_coordination_number": 2.85, "oxygen_bond_angstrom": 1.364, "share_of_its_oxygens_on_Si": 0.17, "share_of_its_oxygens_on_Hf": 0.17}}, "Si_O_Si_bridges": 45, "oxygens_on_one_Si": 6, "O_O_bonds": 0}, "structure_from_the_learned_potentials": {"cell_angstrom": [10.5, 10.5, 28.0], "elements": "O Si Si O O Si Si O O Si O O Si O O O O O Si O O O O O O O O O Si O O Si O O O Si Si O O O Si O O O Si O O Si O O Si Si Si O Si O O O O Si O O Si Si Si O Si Si O O O O O O Hf O Hf Hf O O O O Hf Hf O Hf O O O O O O Hf Hf O O Hf Hf O O Hf O O Hf Hf O O O O Hf Hf O O Hf O O Hf O O O O O Hf O O Hf O Hf O Hf O O O O Hf O O O Hf O O O O Hf O Al O Al B Al O O O O Al Al B O O O O O O Al", "tags": "01110100000101101000111101010101000000001111011110100011100101011101100111221122212122111222121122112212222111121121112212121211122222121122112111111111111111111111", "positions_angstrom": [[0.079, 10.281, 7.423], [7.926, 4.346, 10.52], [5.195, 6.799, 9.961], [1.124, 3.523, 9.573], [1.404, 2.57, 7.219], [6.721, 3.161, 8.868], [5.028, 10.358, 6.787], [2.867, 2.865, 5.109], [10.083, 4.404, 7.443], [9.795, 4.608, 5.831], [2.537, 8.238, 8.191], [8.042, 2.845, 9.812], [1.362, 2.436, 5.598], [8.856, 7.661, 10.888], [4.533, 0.36, 10.826], [9.0, 10.304, 5.264], [6.691, 7.204, 9.381], [5.268, 10.115, 8.366], [1.043, 3.939, 8.019], [8.203, 4.44, 5.48], [8.633, 9.077, 8.727], [5.253, 6.298, 11.494], [1.372, 1.177, 11.019], [0.862, 9.307, 9.835], [4.459, 1.349, 6.484], [10.269, 9.931, 12.264], [0.972, 0.906, 5.207], [4.469, 8.273, 10.036], [0.024, 10.211, 5.786], [1.054, 3.552, 12.172], [4.045, 9.175, 6.254], [4.668, 1.966, 10.818], [6.815, 3.069, 7.263], [0.403, 8.743, 5.264], [2.076, 5.134, 7.624], [9.358, 0.05, 8.475], [3.682, 5.298, 7.846], [0.218, 3.483, 5.071], [10.279, 6.094, 5.381], [7.656, 1.917, 5.144], [4.104, 6.24, 12.661], [0.083, 6.076, 12.294], [9.251, 5.188, 10.22], [3.305, 2.801, 10.873], [0.621, 7.326, 6.004], [4.184, 5.663, 9.332], [5.488, 2.489, 12.211], [5.242, 9.69, 9.938], [6.77, 9.495, 10.509], [2.228, 7.192, 5.794], [9.99, 6.483, 10.843], [4.264, 2.882, 5.955], [7.805, 0.562, 6.009], [8.265, 0.832, 7.554], [0.302, 10.468, 10.86], [5.467, 2.333, 9.466], [6.663, 4.692, 9.479], [6.435, 10.212, 6.005], [4.238, 3.925, 7.212], [1.283, 5.051, 12.768], [4.31, 6.599, 7.092], [0.796, 6.804, 9.936], [3.308, 7.849, 6.803], [1.675, 2.752, 10.902], [1.077, 8.004, 8.872], [9.672, 0.684, 9.897], [7.058, 3.302, 5.692], [7.76, 8.347, 9.88], [3.624, 7.701, 13.081], [5.545, 3.432, 5.076], [0.199, 7.421, 7.589], [7.499, 4.448, 12.061], [9.748, 7.144, 19.299], [5.226, 0.173, 16.57], [4.331, 3.717, 21.403], [0.449, 3.72, 22.878], [5.741, 9.012, 18.739], [3.196, 6.915, 17.721], [5.746, 5.472, 20.921], [3.216, 5.467, 21.115], [2.891, 0.216, 22.926], [1.03, 7.306, 17.096], [6.994, 1.966, 22.504], [0.566, 5.676, 18.764], [8.468, 5.467, 21.116], [6.995, 8.965, 22.504], [2.476, 2.413, 18.314], [9.226, 8.86, 17.44], [7.272, 3.59, 19.015], [8.14, 7.215, 22.928], [5.7, 3.72, 22.876], [5.744, 1.97, 20.918], [0.168, 6.546, 15.417], [1.746, 8.964, 22.505], [5.562, 0.868, 14.145], [2.883, 1.436, 15.744], [1.745, 5.466, 22.506], [4.332, 7.217, 21.405], [6.208, 8.341, 16.586], [9.89, 2.007, 17.246], [1.745, 1.966, 22.504], [0.449, 0.22, 22.877], [4.689, 3.71, 19.365], [9.582, 3.717, 21.404], [9.581, 7.218, 21.404], [0.449, 7.221, 22.88], [0.494, 1.97, 20.92], [0.886, 8.26, 14.434], [9.842, 0.197, 19.23], [7.895, 7.365, 16.933], [6.039, 5.488, 18.82], [3.218, 8.966, 21.116], [1.865, 7.34, 19.284], [8.66, 3.733, 17.544], [8.141, 0.215, 22.926], [3.868, 9.018, 17.715], [8.742, 0.326, 17.043], [7.425, 5.37, 17.235], [2.89, 7.214, 22.928], [3.217, 1.968, 21.115], [7.013, 7.373, 18.847], [8.467, 8.967, 21.116], [3.394, 0.696, 17.536], [2.891, 3.716, 22.929], [4.615, 5.351, 17.424], [9.581, 0.218, 21.403], [4.612, 0.431, 19.274], [6.098, 1.929, 18.797], [7.114, 0.098, 18.556], [4.33, 0.217, 21.403], [5.699, 0.221, 22.876], [0.496, 5.471, 20.921], [8.467, 1.968, 21.114], [5.698, 7.22, 22.879], [0.424, 8.765, 18.733], [0.496, 8.97, 20.92], [3.561, 7.486, 15.766], [1.571, 10.472, 18.139], [6.996, 5.466, 22.505], [5.746, 8.97, 20.921], [4.597, 7.146, 19.271], [4.818, 2.514, 17.186], [8.141, 3.716, 22.928], [0.632, 1.78, 18.822], [9.292, 10.393, 15.22], [0.031, 9.91, 14.009], [6.246, 3.018, 14.348], [6.137, 4.284, 13.088], [2.515, 0.465, 14.884], [2.665, 8.212, 14.396], [2.742, 5.464, 12.206], [8.798, 6.959, 15.218], [4.925, 5.315, 13.706], [10.045, 3.733, 19.18], [3.644, 3.818, 17.92], [4.629, 9.029, 16.017], [5.762, 1.992, 13.504], [2.282, 5.001, 17.99], [1.171, 5.186, 14.376], [1.408, 0.457, 14.162], [10.025, 5.167, 17.007], [3.322, 9.78, 14.914], [7.348, 2.012, 16.788], [5.796, 1.708, 15.786]]}, "structure_after_r2SCAN": {"cell_angstrom": [10.5, 10.5, 28.0], "elements": "O Si Si O O Si Si O O Si O O Si O O O O O Si O O O O O O O O O Si O O Si O O O Si Si O O O Si O O O Si O O Si O O Si Si Si O Si O O O O Si O O Si Si Si O Si Si O O O O O O Hf O Hf Hf O O O O Hf Hf O Hf O O O O O O Hf Hf O O Hf Hf O O Hf O O Hf Hf O O O O Hf Hf O O Hf O O Hf O O O O O Hf O O Hf O Hf O Hf O O O O Hf O O O Hf O O O O Hf O Al O Al B Al O O O O Al Al B O O O O O O Al", "tags": "01110100000101101000111101010101000000001111011110100011100101011101100111221122212122111222121122112212222111121121112212121211122222121122112111111111111111111111", "positions_angstrom": [[0.079, 10.281, 7.423], [8.005, 4.302, 10.499], [5.296, 6.743, 9.894], [1.179, 3.533, 9.57], [1.404, 2.57, 7.219], [6.778, 3.131, 8.861], [5.028, 10.358, 6.787], [2.867, 2.865, 5.109], [10.083, 4.404, 7.443], [9.795, 4.608, 5.831], [2.537, 8.238, 8.191], [8.125, 2.819, 9.766], [1.362, 2.436, 5.598], [8.898, 7.624, 10.869], [4.588, 0.293, 10.836], [9.0, 10.304, 5.264], [6.77, 7.17, 9.285], [5.268, 10.115, 8.366], [1.043, 3.939, 8.019], [8.203, 4.44, 5.48], [8.669, 9.062, 8.705], [5.431, 6.224, 11.419], [1.45, 1.167, 10.913], [0.88, 9.294, 9.802], [4.459, 1.349, 6.484], [10.446, 9.936, 12.254], [0.972, 0.906, 5.207], [4.542, 8.202, 9.999], [0.024, 10.211, 5.786], [1.19, 3.521, 12.145], [4.045, 9.175, 6.254], [4.748, 1.895, 10.789], [6.815, 3.069, 7.263], [0.403, 8.743, 5.264], [2.076, 5.134, 7.624], [9.358, 0.05, 8.475], [3.682, 5.298, 7.846], [0.218, 3.483, 5.071], [10.279, 6.094, 5.381], [7.656, 1.917, 5.144], [4.217, 6.169, 12.515], [0.183, 6.031, 12.268], [9.32, 5.156, 10.209], [3.404, 2.756, 10.831], [0.621, 7.326, 6.004], [4.24, 5.623, 9.316], [5.595, 2.428, 12.165], [5.287, 9.635, 9.915], [6.812, 9.437, 10.485], [2.228, 7.192, 5.794], [10.044, 6.456, 10.834], [4.264, 2.882, 5.955], [7.805, 0.562, 6.009], [8.265, 0.832, 7.554], [0.37, 10.465, 10.816], [5.557, 2.256, 9.449], [6.712, 4.652, 9.497], [6.435, 10.212, 6.005], [4.238, 3.925, 7.212], [1.451, 5.046, 12.642], [4.31, 6.599, 7.092], [0.837, 6.79, 9.925], [3.308, 7.849, 6.803], [1.774, 2.732, 10.852], [1.087, 7.988, 8.859], [9.683, 0.656, 9.911], [7.058, 3.302, 5.692], [7.813, 8.306, 9.844], [3.824, 7.652, 12.935], [5.545, 3.432, 5.076], [0.199, 7.421, 7.589], [7.602, 4.373, 12.046], [10.23, 7.114, 19.149], [5.682, 0.138, 16.423], [4.834, 3.69, 21.253], [0.952, 3.693, 22.728], [6.202, 8.995, 18.594], [3.674, 6.877, 17.564], [6.249, 5.445, 20.77], [3.72, 5.44, 20.965], [3.394, 0.189, 22.776], [1.509, 7.29, 16.96], [7.498, 1.939, 22.354], [1.047, 5.647, 18.626], [8.971, 5.441, 20.966], [7.498, 8.939, 22.354], [2.956, 2.376, 18.187], [9.703, 8.838, 17.322], [7.75, 3.566, 18.886], [8.643, 7.189, 22.777], [6.203, 3.693, 22.726], [6.247, 1.943, 20.768], [0.563, 6.55, 15.308], [2.249, 8.938, 22.355], [6.072, 0.741, 14.0], [3.313, 1.452, 15.583], [2.248, 5.439, 22.356], [4.835, 7.191, 21.255], [6.666, 8.317, 16.47], [10.357, 2.007, 17.116], [2.248, 1.94, 22.354], [0.953, 0.193, 22.727], [5.162, 3.686, 19.206], [10.086, 3.69, 21.254], [10.085, 7.192, 21.254], [0.952, 7.195, 22.73], [0.998, 1.944, 20.77], [1.264, 8.287, 14.37], [10.323, 0.184, 19.08], [8.356, 7.352, 16.842], [6.504, 5.464, 18.672], [3.721, 8.939, 20.966], [2.348, 7.299, 19.133], [9.123, 3.716, 17.413], [8.644, 0.189, 22.776], [4.329, 8.987, 17.58], [9.208, 0.316, 16.973], [7.891, 5.356, 17.12], [3.393, 7.187, 22.778], [3.72, 1.942, 20.964], [7.477, 7.357, 18.734], [8.97, 8.941, 20.966], [3.847, 0.664, 17.365], [3.394, 3.689, 22.779], [5.089, 5.315, 17.265], [10.084, 0.191, 21.252], [5.078, 0.409, 19.119], [6.554, 1.915, 18.654], [7.575, 0.077, 18.427], [4.834, 0.191, 21.253], [6.202, 0.194, 22.726], [0.999, 5.445, 20.771], [8.97, 1.941, 20.964], [6.202, 7.194, 22.729], [0.916, 8.734, 18.575], [0.999, 8.944, 20.77], [4.023, 7.481, 15.614], [2.019, 10.447, 17.948], [7.499, 5.439, 22.355], [6.249, 8.943, 20.771], [5.067, 7.111, 19.116], [5.273, 2.468, 17.047], [8.644, 3.689, 22.778], [1.11, 1.767, 18.671], [9.713, 10.4, 15.153], [0.41, 9.911, 13.937], [6.429, 2.963, 14.262], [6.187, 4.192, 12.989], [2.921, 0.466, 14.749], [3.035, 8.227, 14.315], [2.844, 5.488, 11.955], [9.203, 6.952, 15.108], [4.922, 5.17, 13.575], [10.528, 3.711, 19.039], [4.113, 3.783, 17.755], [5.085, 9.001, 15.882], [6.04, 1.897, 13.399], [2.751, 4.962, 17.835], [1.528, 5.2, 14.246], [1.826, 0.432, 14.004], [10.471, 5.17, 16.879], [3.726, 9.776, 14.836], [7.802, 1.998, 16.655], [6.26, 1.661, 15.648]]}, "run_times": ["melt and quench of 2 cells with the learned potential PET-MAD, 64 runs (164 atoms): 2,180 to 7,327 s each on 4 vCPUs (AMD EPYC, Intel Xeon).", "r²SCAN relaxation, 128 runs (164 atoms): 112 to 1,046 s each on 16 vCPUs (AMD EPYC, Intel Xeon).", "HSE06 single point, 4 runs (164 atoms): 366 to 703 s each on 16 vCPUs (AMD EPYC)."]}